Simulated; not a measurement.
{"property": "binding of a point defect to a dislocation", "host": "SiC", "host_structure": "zinc-blende", "dislocation": "90° Shockley partial", "burgers_vector": "1/6⟨112⟩, 1.78 Å long", "line": "⟨110⟩", "glide_plane": "{111}", "core": "C core", "form": "glide set, with the double-period reconstruction", "defect": "Be in place of Si", "series": ["Substitutes for Si, and its vacancy, at the 90° Shockley partial (C core; double period) in 3C-SiC, by defect", "Be in place of Si at the dislocations of 3C-SiC, by dislocation"], "definition": "The defect's energy in the perfect crystal less that at its best place found at the core, each over the same cell without it, so that a positive value means attraction. The defect is defined by the atoms added and removed, and may take any shape. The main value has the Fermi level at the middle of each method's own gap, and on each side the charge that HSE06 makes stable there, among those found. The cores' own bands keep their filling.", "cell": "A periodic cell of 576 atoms, 12.3 Å long along the line, has two straight dislocations of opposite sign, joined by a ribbon of intrinsic stacking fault. Each lies 15 Å from the nearest other, and the cell was strained to cancel its mean stress, except along the line. The two cores are chemically unlike. One dislocation takes the defect.", "method": "Plane-wave PAW DFT in our DFT code, at 0 K, with no vibrations or spin–orbit coupling. Every run has a cutoff of 330 eV (the middle of its fade, and below the program's default for many elements) and Gaussian smearing of 0.01 eV. r²SCAN relaxed the structures, at its own lattice. The values in HSE06 and a dielectric-dependent r²SCAN hybrid (15.3% exact exchange, which is 1/ε∞ in r²SCAN) are single points on those. Each supercell's energy follows our DFT code's search for lower electronic states, magnetic ones included. The reference is a perfect supercell of 576 atoms with the same length along the line. Forces are under 0.02 eV/Å, at the k-point (¼, ¼, ¼). Charged cells have Kumagai and Oba's correction, with r²SCAN's static permittivity (a mean of 9.8), and the two cells are aligned by the potential at the atoms farthest from the cores. A charge counts only where our own test finds its carriers bound to the defect, and not spread through the cell or along a core. A carrier that only a hybrid's own relaxation would trap is missed.", "search": "At the core the learned potential PET-MAD made 65 relaxations, from unlike sites and from random leaps. At each charge of the main search another learned potential relaxed 45 starts. DFT relaxed 18 structures: the lowest of those and some sites picked for their strain or bonding, and at other charges its own lowest and some with a bond opened. The perfect crystal was searched likewise, with 5 in DFT.", "known_errors": "This kind of calculation missed its small check against measurements. In Si, r²SCAN binds neutral O 44% and neutral B 90% more strongly than measured, and neutral Au 53% more weakly, though measurements average over sites. A weaker check of sites, mostly against images of nitride alloys, passed with 9 of 10: in eight cases in GaN, AlN and diamond (four from one experiment) r²SCAN puts the solute on the observed side of the core, as its size alone would, and in GaN it picks the dislocation that gathers more Al, but not the one that gathers more Mg. Binding energies in other hosts, and the charge levels, are unchecked. In 15 repeats, a cell with 1.8 times the atoms changed r²SCAN's binding by 0.025 eV (3%) on average, and by up to 0.08 eV (20%) for a charged dopant in GaAs. In 5, a longer line changed it by 0.016 eV (1%) on average. In 29 random cases, two searches from different seeds, one twice as wide and neither with exchanges of atoms, gave main values within 0.05 eV in 25. For a vacancy and an interstitial in SiC they differed by 0.6 and 0.7 eV (19 and 66%). In 6 cases the energy at some charge differed by over 0.1 eV, so the other charges and the levels are less sure. On 67 bindings in 14 semiconductors, r²SCAN in VASP differed by 0.024 eV (2%) on average, and at most by 0.18 eV (43%), for Cu in InP. That leaves out five in which VASP ended in another spin state, and those in which it gave no value. In 58 tests of r²SCAN, PBEsol and RPBE on small cells, these settings gave forces within 0.5% of those at 600 eV with the default cores.", "charge": {"at_the_core": 0, "in_the_perfect_crystal": -1}, "binding_energy_eV": {"r²SCAN": 1.07, "HSE06": 1.27, "dielectric-dependent r²SCAN hybrid": 1.13}, "agreement": "All find attraction. They span 0.20 eV, or 17% of their mean size.", "by_charge": {"+2": {"r²SCAN at the core": "leaves holes in a band", "r²SCAN in the perfect crystal": "not calculated"}, "+1": {"r²SCAN at the core": "leaves holes in a band", "r²SCAN in the perfect crystal": "not calculated"}, "0": {"r²SCAN at the core": "3 C at 1.72–1.79 Å, 0.0 μB", "r²SCAN in the perfect crystal": "3 C at 1.82 Å, 0.0 μB", "binding_eV": {"r²SCAN": 1.76, "HSE06": 2.13}}, "−1": {"r²SCAN at the core": "3 C at 1.71–1.86 Å, 1.0 μB", "r²SCAN in the perfect crystal": "4 C at 1.83–2.27 Å, 1.0 μB", "binding_eV": {"r²SCAN": 1.12, "HSE06": 1.2}}, "−2": {"r²SCAN at the core": "3 C at 1.75–1.94 Å, 0.0 μB", "r²SCAN in the perfect crystal": "4 C at 1.90 Å, 0.0 μB", "binding_eV": {"r²SCAN": 0.37, "HSE06": 0.37}}}, "charge_levels": {"about": "Transitions between the charges that count, in eV above the perfect crystal's valence edge, so with no shallow, hydrogen-like ones. HSE06 has only the charges that r²SCAN makes stable, or nearly so, in or near its gap, at the core or in the crystal. The core's are given only within the window in which the clean core stays neutral, as judged by the clean array's bands and by opening a bond to trap two carriers.", "r²SCAN": {"crystal's_gap": 1.72, "in_the_perfect_crystal": {"0/−1": 0.18, "−1/−2": 0.92}, "window": [0.52, 1.72], "at_the_core": {"0/−1": 0.81, "−1/−2": 1.67}, "binding_eV_with_the_Fermi_level_at_the_window's_ends": [1.41, 0.37]}, "HSE06": {"crystal's_gap": 2.23, "in_the_perfect_crystal": {"0/−1": 0.25, "−1/−2": 1.24}, "window": [0.55, 2.23], "at_the_core": {"0/−1": 1.19, "−1/−2": 2.06}, "binding_eV_with_the_Fermi_level_at_the_window's_ends": [1.83, 0.37]}}, "by_place": {"about": "r²SCAN's binding at each unlike place that it relaxed, with the charge 0 there and in the perfect crystal. It leaves out 2 where the defect didn't hold that charge or the other dislocation changed, which may be lower.", "columns": ["x from the core's middle (Å)", "y", "the clean site's volume (% over the crystal's)", "nearest atoms", "binding (eV)"], "rows": [[0.0, -2.3, -1.2, "3 C at 1.72–1.79 Å", 1.76], [0.1, -2.4, -0.6, "3 C at 1.73–1.77 Å", 1.67], [-0.5, 0.7, 5.1, "3 C at 1.70–1.85 Å", 1.53], [3.3, 0.8, 6.8, "3 C at 1.72–1.83 Å", 1.29]]}, "structures_in_r²SCAN": {"about": "Of the main states. Atoms are given in Å from the guest, with z along the line, and at the core y normal to {111}. The crystal's nearest neighbours are 1.89 Å apart. A Löwdin charge depends on its basis, and suits only a comparison of the two places.", "clean_core": {"period_ang": 6.16, "in_6.16_ang_of_line": {"rings_of_3_4_5_or_7_atoms": {"5": 4, "7": 8}, "atoms_without_their_four_usual_neighbours": {"C bonded to 1 C and 3 Si": 4}}, "shortest_and_longest_bonds_ang": {"Si–C": [1.82, 2.01], "C–C": [1.68, 1.69]}, "least_and_greatest_bond_angle_deg": [92, 136]}, "at_the_core": {"ang_from_the_core's_middle": 2.3, "side": "the extra half-plane's (compressed)", "clean_site's_Voronoi_volume_percent_over_the_crystal's": -1.2, "clean_site's_neighbours": {"C": 4}, "electron's_potential_energy_at_the_clean_site_over_the_far_atoms'_eV": 0.05, "nearest_atoms": "3 C at 1.72–1.79 Å", "ang_off_its_site": 0.4, "host_atoms_that_moved_over_0.3_bonds": 0, "Lowdin_charge_e": 1.5, "moment_added_to_the_cell_muB": 0.0, "atoms": ["Be 0.00 0.00 0.00", "C -1.70 -0.27 -0.08", "C 0.85 -0.29 -1.51", "C 0.79 -0.19 1.59", "Si 0.85 -2.07 1.53", "Si -1.74 -2.10 -0.07", "Si 0.88 -2.12 -1.57", "C 0.88 2.53 0.82", "Si -2.46 0.37 1.44", "Si 2.49 0.39 1.47", "Si -0.06 0.32 -2.95", "Si -2.50 0.33 -1.61", "Si 2.50 0.41 -1.59", "Si -0.07 0.34 3.17", "C 1.75 -2.71 -0.01", "C -0.88 -2.75 1.48", "Si 0.60 2.95 -1.27", "C -0.87 -2.75 -1.60", "C -0.57 2.17 -2.47"]}, "in_the_perfect_crystal": {"nearest_atoms": "4 C at 1.83–2.27 Å", "ang_off_its_site": 0.23, "host_atoms_that_moved_over_0.3_bonds": 0, "Lowdin_charge_e": 1.49, "moment_added_to_the_cell_muB": 1.0, "guest's_Hirshfeld_moment_muB": 0.05, "charge_correction_eV": 0.09, "atoms": ["Be 0.00 0.00 0.00", "C 0.11 1.81 0.19", "C -1.67 -0.71 0.19", "C 1.00 -0.71 -1.35", "C 1.07 -0.76 1.85", "Si -2.54 -0.09 -1.33", "Si -0.77 2.42 -1.33", "Si 0.12 -0.08 -2.86", "Si -2.54 -0.08 1.70", "Si 1.85 2.42 0.18", "Si -1.66 -2.55 0.18", "Si -0.77 2.42 1.70", "Si 0.99 -2.56 -1.35", "Si 2.74 -0.08 -1.35", "Si 2.78 -0.06 1.71", "Si 0.99 -2.60 1.71", "Si 0.09 -0.06 3.27"]}}, "run_times": ["r²SCAN relaxation of the host alone in the dipole's cell, with a search for lower electronic states, in our DFT code (576 atoms): 19 s on one H100.", "a search of a defect's sites and shapes, with the learned potential PET-MAD, 2 runs (576 atoms): 193 to 294 s each on 16 vCPUs (AMD EPYC).", "r²SCAN relaxation of the defect in the dipole's cell, with a search for lower electronic states, in our DFT code, 18 runs (576 atoms): 20 to 70 s each on one H100.", "relaxations with a learned potential, and not DFT, 9 runs (576 atoms): 5 to 13 s each on one shared H100.", "HSE06 single point of the defect in the dipole's cell, with a search for lower electronic states, in our DFT code, 3 runs (576 atoms): 30 to 32 s each on one H100.", "HSE06 single point of the host alone in the dipole's cell, with a search for lower electronic states, in our DFT code (576 atoms): 29 s on one H100.", "r²SCAN relaxation of carriers that the clean core traps, in the dipole's cell, with a search for lower electronic states, in our DFT code, 2 runs (576 atoms): 24 to 63 s each on one H100.", "dielectric-dependent r²SCAN hybrid single point of the defect in the dipole's cell, with a search for lower electronic states, in our DFT code (576 atoms): 40 s on one H100.", "dielectric-dependent r²SCAN hybrid single point of the host alone in the dipole's cell, with a search for lower electronic states, in our DFT code (576 atoms): 43 s on one H100.", "r²SCAN relaxation of the host alone in the perfect supercell, with a search for lower electronic states, in our DFT code (576 atoms): 245 s on 16 vCPUs (AMD EPYC).", "r²SCAN relaxation of the defect in the perfect supercell, with a search for lower electronic states, in our DFT code, 5 runs (576 atoms): 19 to 60 s each on one H100.", "HSE06 single point of the defect in the perfect supercell, with a search for lower electronic states, in our DFT code, 3 runs (576 atoms): 29 to 105 s each on one H100.", "HSE06 single point of the host alone in the perfect supercell, with a search for lower electronic states, in our DFT code (576 atoms): 29 s on one H200.", "dielectric-dependent r²SCAN hybrid single point of the defect in the perfect supercell, with a search for lower electronic states, in our DFT code (576 atoms): 38 s on one H100.", "dielectric-dependent r²SCAN hybrid single point of the host alone in the perfect supercell, with a search for lower electronic states, in our DFT code (576 atoms): 36 s on one H200."]}